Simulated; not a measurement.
{"series": "A molecule breaks one of a surface atom's bonds (the etchant: HF; the proton's relay: HF; the surface: Ge(100)-(2×1), with one OH and one H on each dimer, and every OH on the same side of the row; the site: 2; the atom's end groups: (OH); the atom's bonds to the solid: 3; the kind of bond: one to the solid)", "what_changes": "the bond", "about": "These values are gathered from the members' own records, and the series may have further members that aren't given here. A pair of members is compared in the methods that have both. The methods disagree on it if two put it in opposite orders, each by more than any stated margin, and it's otherwise too close to tell if one is within that margin. Signs are counted likewise. A percentage is null where the mean size is within the margin. Agreement between methods doesn't show that they're right.", "quantities": [{"quantity": "the barrier from the lowest earlier minimum on the surface to the saddle, in eV", "methods_and_checks": ["Plane-wave PAW DFT on slabs in VASP 6.6.1, with no zero-point terms. A learned potential proposed the structures, r²SCAN+rVV10 converged them, and any other method is a single point on those. Where 17 saddles from the same search were set against experiments, mostly for small molecules on silicon and metals, r²SCAN+rVV10's energy from the gas was off by 0.38 eV on average (70% of their mean size), and too low in 16. Against seven measured activation energies of eliminations from silanes, halodisilanes and germanes in the gas, r²SCAN+rVV10 with zero-point terms was off by 0.18 eV on average (8%), and missed our mark on the changes between like reactions (0.28 eV off, or about 100% of their mean size). On those molecules ωB97M-V (7%) and CCSD(T) (5%) met our marks. The highest step of one atom's removal didn't predict the measured activation energies of eight whole etches of Si and SiO₂, and missed our mark. Three of those, all by halogens or their atoms, had a stage for which no path to a stable product was found, and the other five were off by 0.8 eV on average (about 80%). These checks, and any counts of repeated searches, are from calculations in our DFT code, another code. The quickest 26 of 28 steps that were searched afresh in both codes had the same sort of outcome, though in one a search found only a part of the path. Their r²SCAN+rVV10 barriers and other energies differed by a mean 0.018 eV (under 2%), and by at most 0.05 eV but for two reaction energies (0.13 and 0.28 eV), whose searches probably found different products. The other 2 weren't compared. RPBE has no dispersion term, so can put a state that dispersion binds, as it does a large adsorbed molecule, far too high. The methods' agreement is therefore also counted without it. A value “on a cluster” is a hybrid's on the slab, corrected to the named method on a cluster that is cut from it, and so isn't independent of that hybrid's."], "members": [{"member": "to *Ge (a back bond)", "note": "On its path the second molecule reacts by itself, and relays no proton, and the first only takes its place afterwards.", "r²SCAN+rVV10": 1.95, "HSE06-D3(BJ)": 2.15, "rev-vdW-DF2": 1.87, "RPBE": 2.01, "ωB97M-V on a cluster": 2.22}, {"member": "to *GeH (a dimer bond)", "note": "On its path the second molecule reacts by itself, and relays no proton, and the first only takes its place afterwards.", "r²SCAN+rVV10": 1.75, "HSE06-D3(BJ)": 1.84, "rev-vdW-DF2": 1.61, "RPBE": 1.67, "ωB97M-V on a cluster": 1.84}], "agreement": {"margin": 0.03, "all methods but RPBE and ωB97M-V on a cluster": {"on_each_member's_sign": {"agree": 2, "disagree": 0}, "on_each_pair's_order": {"agree": 1, "disagree": 0}}, "all methods": {"on_each_member's_sign": {"agree": 2, "disagree": 0}, "on_each_pair's_order": {"agree": 1, "disagree": 0}}, "HSE06-D3(BJ) against r²SCAN+rVV10": {"on_each_member's_sign": {"agree": 2, "disagree": 0}, "on_each_pair's_order": {"agree": 1, "disagree": 0}, "mean_difference": 0.145, "mean_absolute_difference_as_percent_of_the_mean_size": 7.8, "mean_absolute_difference_in_changes_between_members_as_percent_of_their_mean_size": 55.0}, "rev-vdW-DF2 against r²SCAN+rVV10": {"on_each_member's_sign": {"agree": 2, "disagree": 0}, "on_each_pair's_order": {"agree": 1, "disagree": 0}, "mean_difference": -0.11, "mean_absolute_difference_as_percent_of_the_mean_size": 5.9, "mean_absolute_difference_in_changes_between_members_as_percent_of_their_mean_size": 30.0}, "RPBE against r²SCAN+rVV10": {"on_each_member's_sign": {"agree": 2, "disagree": 0}, "on_each_pair's_order": {"agree": 1, "disagree": 0}, "mean_difference": -0.01, "mean_absolute_difference_as_percent_of_the_mean_size": 3.8, "mean_absolute_difference_in_changes_between_members_as_percent_of_their_mean_size": 70.0}, "ωB97M-V on a cluster against r²SCAN+rVV10": {"on_each_member's_sign": {"agree": 2, "disagree": 0}, "on_each_pair's_order": {"agree": 1, "disagree": 0}, "mean_difference": 0.18, "mean_absolute_difference_as_percent_of_the_mean_size": 9.7, "mean_absolute_difference_in_changes_between_members_as_percent_of_their_mean_size": 90.0}}}, {"quantity": "the largest rise on the whole way from the reactants to the products, any desorption included, in eV", "methods_and_checks": ["Plane-wave PAW DFT on slabs in VASP 6.6.1, with no zero-point terms. A learned potential proposed the structures, r²SCAN+rVV10 converged them, and any other method is a single point on those. Where 17 saddles from the same search were set against experiments, mostly for small molecules on silicon and metals, r²SCAN+rVV10's energy from the gas was off by 0.38 eV on average (70% of their mean size), and too low in 16. Against seven measured activation energies of eliminations from silanes, halodisilanes and germanes in the gas, r²SCAN+rVV10 with zero-point terms was off by 0.18 eV on average (8%), and missed our mark on the changes between like reactions (0.28 eV off, or about 100% of their mean size). On those molecules ωB97M-V (7%) and CCSD(T) (5%) met our marks. The highest step of one atom's removal didn't predict the measured activation energies of eight whole etches of Si and SiO₂, and missed our mark. Three of those, all by halogens or their atoms, had a stage for which no path to a stable product was found, and the other five were off by 0.8 eV on average (about 80%). These checks, and any counts of repeated searches, are from calculations in our DFT code, another code. The quickest 26 of 28 steps that were searched afresh in both codes had the same sort of outcome, though in one a search found only a part of the path. Their r²SCAN+rVV10 barriers and other energies differed by a mean 0.018 eV (under 2%), and by at most 0.05 eV but for two reaction energies (0.13 and 0.28 eV), whose searches probably found different products. The other 2 weren't compared. RPBE has no dispersion term, so can put a state that dispersion binds, as it does a large adsorbed molecule, far too high. The methods' agreement is therefore also counted without it. A value “on a cluster” is a hybrid's on the slab, corrected to the named method on a cluster that is cut from it, and so isn't independent of that hybrid's."], "members": [{"member": "to *Ge (a back bond)", "note": "On its path the second molecule reacts by itself, and relays no proton, and the first only takes its place afterwards.", "r²SCAN+rVV10": 1.95, "HSE06-D3(BJ)": 2.15, "rev-vdW-DF2": 1.87, "RPBE": 2.01, "ωB97M-V on a cluster": 2.22}, {"member": "to *GeH (a dimer bond)", "note": "On its path the second molecule reacts by itself, and relays no proton, and the first only takes its place afterwards.", "r²SCAN+rVV10": 1.75, "HSE06-D3(BJ)": 1.84, "rev-vdW-DF2": 1.61, "RPBE": 1.67, "ωB97M-V on a cluster": 1.84}], "agreement": {"margin": 0.03, "all methods but RPBE and ωB97M-V on a cluster": {"on_each_member's_sign": {"agree": 2, "disagree": 0}, "on_each_pair's_order": {"agree": 1, "disagree": 0}}, "all methods": {"on_each_member's_sign": {"agree": 2, "disagree": 0}, "on_each_pair's_order": {"agree": 1, "disagree": 0}}, "HSE06-D3(BJ) against r²SCAN+rVV10": {"on_each_member's_sign": {"agree": 2, "disagree": 0}, "on_each_pair's_order": {"agree": 1, "disagree": 0}, "mean_difference": 0.145, "mean_absolute_difference_as_percent_of_the_mean_size": 7.8, "mean_absolute_difference_in_changes_between_members_as_percent_of_their_mean_size": 55.0}, "rev-vdW-DF2 against r²SCAN+rVV10": {"on_each_member's_sign": {"agree": 2, "disagree": 0}, "on_each_pair's_order": {"agree": 1, "disagree": 0}, "mean_difference": -0.11, "mean_absolute_difference_as_percent_of_the_mean_size": 5.9, "mean_absolute_difference_in_changes_between_members_as_percent_of_their_mean_size": 30.0}, "RPBE against r²SCAN+rVV10": {"on_each_member's_sign": {"agree": 2, "disagree": 0}, "on_each_pair's_order": {"agree": 1, "disagree": 0}, "mean_difference": -0.01, "mean_absolute_difference_as_percent_of_the_mean_size": 3.8, "mean_absolute_difference_in_changes_between_members_as_percent_of_their_mean_size": 70.0}, "ωB97M-V on a cluster against r²SCAN+rVV10": {"on_each_member's_sign": {"agree": 2, "disagree": 0}, "on_each_pair's_order": {"agree": 1, "disagree": 0}, "mean_difference": 0.18, "mean_absolute_difference_as_percent_of_the_mean_size": 9.7, "mean_absolute_difference_in_changes_between_members_as_percent_of_their_mean_size": 90.0}}}, {"quantity": "the saddle's energy from the gas, in eV", "methods_and_checks": ["Plane-wave PAW DFT on slabs in VASP 6.6.1, with no zero-point terms. A learned potential proposed the structures, r²SCAN+rVV10 converged them, and any other method is a single point on those. Where 17 saddles from the same search were set against experiments, mostly for small molecules on silicon and metals, r²SCAN+rVV10's energy from the gas was off by 0.38 eV on average (70% of their mean size), and too low in 16. Against seven measured activation energies of eliminations from silanes, halodisilanes and germanes in the gas, r²SCAN+rVV10 with zero-point terms was off by 0.18 eV on average (8%), and missed our mark on the changes between like reactions (0.28 eV off, or about 100% of their mean size). On those molecules ωB97M-V (7%) and CCSD(T) (5%) met our marks. The highest step of one atom's removal didn't predict the measured activation energies of eight whole etches of Si and SiO₂, and missed our mark. Three of those, all by halogens or their atoms, had a stage for which no path to a stable product was found, and the other five were off by 0.8 eV on average (about 80%). These checks, and any counts of repeated searches, are from calculations in our DFT code, another code. The quickest 26 of 28 steps that were searched afresh in both codes had the same sort of outcome, though in one a search found only a part of the path. Their r²SCAN+rVV10 barriers and other energies differed by a mean 0.018 eV (under 2%), and by at most 0.05 eV but for two reaction energies (0.13 and 0.28 eV), whose searches probably found different products. The other 2 weren't compared. RPBE has no dispersion term, so can put a state that dispersion binds, as it does a large adsorbed molecule, far too high. The methods' agreement is therefore also counted without it. A value “on a cluster” is a hybrid's on the slab, corrected to the named method on a cluster that is cut from it, and so isn't independent of that hybrid's."], "members": [{"member": "to *Ge (a back bond)", "note": "On its path the second molecule reacts by itself, and relays no proton, and the first only takes its place afterwards.", "r²SCAN+rVV10": 0.25, "HSE06-D3(BJ)": 0.6, "rev-vdW-DF2": 0.24, "RPBE": 1.06, "ωB97M-V on a cluster": 0.68}, {"member": "to *GeH (a dimer bond)", "note": "On its path the second molecule reacts by itself, and relays no proton, and the first only takes its place afterwards.", "r²SCAN+rVV10": 0.05, "HSE06-D3(BJ)": 0.29, "rev-vdW-DF2": -0.02, "RPBE": 0.73, "ωB97M-V on a cluster": 0.32}], "agreement": {"margin": 0.03, "all methods but RPBE and ωB97M-V on a cluster": {"on_each_member's_sign": {"agree": 1, "disagree": 0, "too_close_to_tell": 1}, "on_each_pair's_order": {"agree": 1, "disagree": 0}}, "all methods": {"on_each_member's_sign": {"agree": 1, "disagree": 0, "too_close_to_tell": 1}, "on_each_pair's_order": {"agree": 1, "disagree": 0}}, "HSE06-D3(BJ) against r²SCAN+rVV10": {"on_each_member's_sign": {"agree": 2, "disagree": 0}, "on_each_pair's_order": {"agree": 1, "disagree": 0}, "mean_difference": 0.295, "mean_absolute_difference_as_percent_of_the_mean_size": 196.7, "mean_absolute_difference_in_changes_between_members_as_percent_of_their_mean_size": 55.0}, "rev-vdW-DF2 against r²SCAN+rVV10": {"on_each_member's_sign": {"agree": 1, "disagree": 0, "too_close_to_tell": 1}, "on_each_pair's_order": {"agree": 1, "disagree": 0}, "mean_difference": -0.04, "mean_absolute_difference_as_percent_of_the_mean_size": 26.7, "mean_absolute_difference_in_changes_between_members_as_percent_of_their_mean_size": 30.0}, "RPBE against r²SCAN+rVV10": {"on_each_member's_sign": {"agree": 2, "disagree": 0}, "on_each_pair's_order": {"agree": 1, "disagree": 0}, "mean_difference": 0.745, "mean_absolute_difference_as_percent_of_the_mean_size": 496.7, "mean_absolute_difference_in_changes_between_members_as_percent_of_their_mean_size": 65.0}, "ωB97M-V on a cluster against r²SCAN+rVV10": {"on_each_member's_sign": {"agree": 2, "disagree": 0}, "on_each_pair's_order": {"agree": 1, "disagree": 0}, "mean_difference": 0.35, "mean_absolute_difference_as_percent_of_the_mean_size": 233.3, "mean_absolute_difference_in_changes_between_members_as_percent_of_their_mean_size": 80.0}}}, {"quantity": "the adsorption energy, in eV", "methods_and_checks": ["Plane-wave PAW DFT on slabs in VASP 6.6.1, with no zero-point terms. A learned potential proposed the structures, r²SCAN+rVV10 converged them, and any other method is a single point on those. Where 17 saddles from the same search were set against experiments, mostly for small molecules on silicon and metals, r²SCAN+rVV10's energy from the gas was off by 0.38 eV on average (70% of their mean size), and too low in 16. Against seven measured activation energies of eliminations from silanes, halodisilanes and germanes in the gas, r²SCAN+rVV10 with zero-point terms was off by 0.18 eV on average (8%), and missed our mark on the changes between like reactions (0.28 eV off, or about 100% of their mean size). On those molecules ωB97M-V (7%) and CCSD(T) (5%) met our marks. The highest step of one atom's removal didn't predict the measured activation energies of eight whole etches of Si and SiO₂, and missed our mark. Three of those, all by halogens or their atoms, had a stage for which no path to a stable product was found, and the other five were off by 0.8 eV on average (about 80%). These checks, and any counts of repeated searches, are from calculations in our DFT code, another code. The quickest 26 of 28 steps that were searched afresh in both codes had the same sort of outcome, though in one a search found only a part of the path. Their r²SCAN+rVV10 barriers and other energies differed by a mean 0.018 eV (under 2%), and by at most 0.05 eV but for two reaction energies (0.13 and 0.28 eV), whose searches probably found different products. The other 2 weren't compared. RPBE has no dispersion term, so can put a state that dispersion binds, as it does a large adsorbed molecule, far too high. The methods' agreement is therefore also counted without it. A value “on a cluster” is a hybrid's on the slab, corrected to the named method on a cluster that is cut from it, and so isn't independent of that hybrid's."], "members": [{"member": "to *Ge (a back bond)", "note": "On its path the second molecule reacts by itself, and relays no proton, and the first only takes its place afterwards.", "r²SCAN+rVV10": -1.7, "HSE06-D3(BJ)": -1.55, "rev-vdW-DF2": -1.63, "RPBE": -0.95, "ωB97M-V on a cluster": -1.54}, {"member": "to *GeH (a dimer bond)", "note": "On its path the second molecule reacts by itself, and relays no proton, and the first only takes its place afterwards.", "r²SCAN+rVV10": -1.7, "HSE06-D3(BJ)": -1.55, "rev-vdW-DF2": -1.63, "RPBE": -0.94, "ωB97M-V on a cluster": -1.53}], "agreement": {"margin": 0.03, "all methods but RPBE and ωB97M-V on a cluster": {"on_each_member's_sign": {"agree": 2, "disagree": 0}, "on_each_pair's_order": {"agree": 0, "disagree": 0, "too_close_to_tell": 1}}, "all methods": {"on_each_member's_sign": {"agree": 2, "disagree": 0}, "on_each_pair's_order": {"agree": 0, "disagree": 0, "too_close_to_tell": 1}}, "HSE06-D3(BJ) against r²SCAN+rVV10": {"on_each_member's_sign": {"agree": 2, "disagree": 0}, "on_each_pair's_order": {"agree": 0, "disagree": 0, "too_close_to_tell": 1}, "mean_difference": 0.15, "mean_absolute_difference_as_percent_of_the_mean_size": 8.8, "mean_absolute_difference_in_changes_between_members_as_percent_of_their_mean_size": null}, "rev-vdW-DF2 against r²SCAN+rVV10": {"on_each_member's_sign": {"agree": 2, "disagree": 0}, "on_each_pair's_order": {"agree": 0, "disagree": 0, "too_close_to_tell": 1}, "mean_difference": 0.07, "mean_absolute_difference_as_percent_of_the_mean_size": 4.1, "mean_absolute_difference_in_changes_between_members_as_percent_of_their_mean_size": null}, "RPBE against r²SCAN+rVV10": {"on_each_member's_sign": {"agree": 2, "disagree": 0}, "on_each_pair's_order": {"agree": 0, "disagree": 0, "too_close_to_tell": 1}, "mean_difference": 0.755, "mean_absolute_difference_as_percent_of_the_mean_size": 44.4, "mean_absolute_difference_in_changes_between_members_as_percent_of_their_mean_size": null}, "ωB97M-V on a cluster against r²SCAN+rVV10": {"on_each_member's_sign": {"agree": 2, "disagree": 0}, "on_each_pair's_order": {"agree": 0, "disagree": 0, "too_close_to_tell": 1}, "mean_difference": 0.165, "mean_absolute_difference_as_percent_of_the_mean_size": 9.7, "mean_absolute_difference_in_changes_between_members_as_percent_of_their_mean_size": null}}}, {"quantity": "the reaction energy, in eV", "methods_and_checks": ["Plane-wave PAW DFT on slabs in VASP 6.6.1, with no zero-point terms. A learned potential proposed the structures, r²SCAN+rVV10 converged them, and any other method is a single point on those. Where 17 saddles from the same search were set against experiments, mostly for small molecules on silicon and metals, r²SCAN+rVV10's energy from the gas was off by 0.38 eV on average (70% of their mean size), and too low in 16. Against seven measured activation energies of eliminations from silanes, halodisilanes and germanes in the gas, r²SCAN+rVV10 with zero-point terms was off by 0.18 eV on average (8%), and missed our mark on the changes between like reactions (0.28 eV off, or about 100% of their mean size). On those molecules ωB97M-V (7%) and CCSD(T) (5%) met our marks. The highest step of one atom's removal didn't predict the measured activation energies of eight whole etches of Si and SiO₂, and missed our mark. Three of those, all by halogens or their atoms, had a stage for which no path to a stable product was found, and the other five were off by 0.8 eV on average (about 80%). These checks, and any counts of repeated searches, are from calculations in our DFT code, another code. The quickest 26 of 28 steps that were searched afresh in both codes had the same sort of outcome, though in one a search found only a part of the path. Their r²SCAN+rVV10 barriers and other energies differed by a mean 0.018 eV (under 2%), and by at most 0.05 eV but for two reaction energies (0.13 and 0.28 eV), whose searches probably found different products. The other 2 weren't compared. RPBE has no dispersion term, so can put a state that dispersion binds, as it does a large adsorbed molecule, far too high. The methods' agreement is therefore also counted without it. A value “on a cluster” is a hybrid's on the slab, corrected to the named method on a cluster that is cut from it, and so isn't independent of that hybrid's."], "members": [{"member": "to *Ge (a back bond)", "note": "On its path the second molecule reacts by itself, and relays no proton, and the first only takes its place afterwards. It's to the lowest product found, which is at another bond or site than the path. The path's own is -0.13 eV in r²SCAN+rVV10.", "r²SCAN+rVV10": -0.19, "HSE06-D3(BJ)": 0.06, "rev-vdW-DF2": -0.13, "RPBE": 0.26}, {"member": "to *GeH (a dimer bond)", "note": "On its path the second molecule reacts by itself, and relays no proton, and the first only takes its place afterwards. It's to the lowest product found. The path's own is -0.56 eV in r²SCAN+rVV10. ", "r²SCAN+rVV10": -0.65, "HSE06-D3(BJ)": -0.47, "rev-vdW-DF2": -0.53, "RPBE": -0.13}], "agreement": {"margin": 0.03, "all methods but RPBE": {"on_each_member's_sign": {"agree": 1, "disagree": 1}, "on_each_pair's_order": {"agree": 1, "disagree": 0}}, "all methods": {"on_each_member's_sign": {"agree": 1, "disagree": 1}, "on_each_pair's_order": {"agree": 1, "disagree": 0}}, "HSE06-D3(BJ) against r²SCAN+rVV10": {"on_each_member's_sign": {"agree": 1, "disagree": 1}, "on_each_pair's_order": {"agree": 1, "disagree": 0}, "mean_difference": 0.215, "mean_absolute_difference_as_percent_of_the_mean_size": 51.2, "mean_absolute_difference_in_changes_between_members_as_percent_of_their_mean_size": 15.2}, "rev-vdW-DF2 against r²SCAN+rVV10": {"on_each_member's_sign": {"agree": 2, "disagree": 0}, "on_each_pair's_order": {"agree": 1, "disagree": 0}, "mean_difference": 0.09, "mean_absolute_difference_as_percent_of_the_mean_size": 21.4, "mean_absolute_difference_in_changes_between_members_as_percent_of_their_mean_size": 13.0}, "RPBE against r²SCAN+rVV10": {"on_each_member's_sign": {"agree": 1, "disagree": 1}, "on_each_pair's_order": {"agree": 1, "disagree": 0}, "mean_difference": 0.485, "mean_absolute_difference_as_percent_of_the_mean_size": 115.5, "mean_absolute_difference_in_changes_between_members_as_percent_of_their_mean_size": 15.2}}}]}